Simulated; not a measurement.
{"formula": "Ba5PtAu2O", "space_group": "Cmc2_1", "property": "relaxed structure and formation energy", "method": {"name": "r²SCAN", "program": "our DFT code", "known_error": "On alloys and other crystals with few anions or none in our tests, it missed measured formation enthalpies by 0.05 eV per atom and volumes by 1.5% on average. Its competing phases and elements may have used one too. Put on one zero, their energies agreed within 0.13 meV per atom in nine of ten, but about one magnetic run in fifty ended in another state."}, "notes": ["A learned potential took the relaxation's first steps, and DFT finished it. No distortion of lower symmetry was looked for, except any that an order of spins or orbitals brings, so the crystal may be unstable against one.", "The values with spin–orbit coupling rest on a further run, with no atom moved. All the others leave it out. In our tests on six compounds, our DFT code and VASP differed by 0.01 eV per atom on average in the coupling's effect on the formation energy.", "The hull is built from a list of measured and predicted phases of these elements, in the same method. Most of those were relaxed by a learned potential and then loosely by DFT, which in a few left the potential's cell as it was.", "In our tests the cohesive energies of 22 transition metals missed by 0.4 eV per atom on average, and a compound carries its elements' errors in proportion.", "The states at the Fermi level are averaged over about 0.1 eV.", "A label such as Ba1 counts that element's sites, in the structure's order.", "The formation energy is relative to bcc Ba, fcc Pt, fcc Au and O₂ molecules.", "Our list of phases has no other structure of this formula, so none was compared."], "values": {"formation_energy_eV_per_atom": -1.163, "energy_above_hull_meV_per_atom": 42, "cohesive_energy_eV_per_atom": 4.0, "band_gap_eV": 0.0, "states_at_fermi_level_per_eV_per_atom": 0.48, "unenhanced_sommerfeld_coefficient_mJ_per_K2_per_mol_of_atoms": 1.12, "density_g_per_cm3": 6.86, "volume_Å3_per_atom": 34.74, "magnetic_order": "none", "formation_energy_with_spin_orbit_eV_per_atom": -1.142, "band_gap_with_spin_orbit_eV": 0.0, "states_at_fermi_level_with_spin_orbit_per_eV_per_atom": 0.44, "dimensions_of_bonding": 3, "is_polar": true, "nearest_neighbours_Å": {"Ba–O": 2.39, "Ba–Pt": 3.05, "Ba–Au": 3.38}, "neighbours": {"Ba1": "1 O at 2.39 Å and 4 Au (2 at 3.46 and 2 at 3.47 Å)", "Ba2": "1 Pt at 3.05 Å and 4 Au (2 at 3.38 and 2 at 3.42 Å)", "Ba3": "1 O at 2.57 Å, 2 Pt at 3.16 Å and 3 Au (2 at 3.80 and 1 at 3.88 Å)", "Ba4": "2 Pt at 3.09 Å (95° apart) and 3 Au (2 at 3.48 and 1 at 3.51 Å)", "Ba5": "2 O at 2.55 Å (126° apart), 1 Pt at 3.18 Å and 2 Au at 3.83 and 3.89 Å", "Pt": "6 Ba at 3.05 to 3.18 Å [octahedron, angles 78 to 103°]", "Au1 and Au2": "8 Ba at 3.38 to 3.89 Å", "O": "4 Ba (1 at 2.39, 2 at 2.55 and 1 at 2.57 Å)"}, "shortest_distances_of_other_pairs_Å": {"Ba–Ba": 3.92}, "lowest_mixture_of_other_formulas": [{"formula": "BaAu", "space_group": "Pnma", "share_of_atoms": 0.444, "formation_energy_eV_per_atom": -0.789, "structure_is_from": "the Materials Project"}, {"formula": "Ba2Pt", "space_group": "R-3m", "share_of_atoms": 0.333, "formation_energy_eV_per_atom": -0.723, "structure_is_from": "Alexandria"}, {"formula": "BaO", "space_group": "Fm-3m", "share_of_atoms": 0.222, "formation_energy_eV_per_atom": -2.759, "structure_is_from": "the Materials Project"}], "energy_above_that_mixture_meV_per_atom": 42}, "structure": {"cell": {"a": 4.551, "b": 19.596, "c": 14.023}, "sites": [["Ba", "4a", 0, 0.0066, 0], ["Ba", "4a", 0, 0.1543, 0.2502], ["Ba", "4a", 0, 0.1748, 0.6173], ["Ba", "4a", 0, 0.2084, 0.9192], ["Ba", "4a", 0, 0.469, 0.2332], ["Pt", "4a", 0, 0.3091, 0.2716], ["Au", "4a", 0, 0.37, 0.5714], ["Au", "4a", 0, 0.3873, 0.9182], ["O", "4a", 0, 0.0462, 0.6537]], "relaxed_in": "r²SCAN", "before_relaxation": {"source": "a calculated one from the Alexandria database", "space_group": "Cmc2_1", "cell": {"a": 4.582, "b": 19.901, "c": 14.311}, "sites": [["Ba", "4a", 0, 0.0066, 0], ["Ba", "4a", 0, 0.1534, 0.247], ["Ba", "4a", 0, 0.176, 0.6147], ["Ba", "4a", 0, 0.2091, 0.9155], ["Ba", "4a", 0, 0.4668, 0.234], ["Pt", "4a", 0, 0.3073, 0.2679], ["Au", "4a", 0, 0.3701, 0.5677], ["Au", "4a", 0, 0.3879, 0.9162], ["O", "4a", 0, 0.0479, 0.6524]]}}, "notes_on_the_results": {"notes": ["No lower state came from starting with parallel spins."]}, "run_times": {"relaxation_and_ground_state": ["The learned potential PET-MAD, first guess at the structure, which DFT may not use (18 atoms): 13 s on 4 vCPUs (Intel Xeon).", "Our DFT code, r²SCAN single point (18 atoms, 20 k-points, spin-polarised): 61 s on 4 vCPUs (AMD EPYC).", "Our DFT code, r²SCAN single point, 4 runs (18 atoms): from 17 s (81 k-points, light settings) to 37 s (180 k-points) on 16 vCPUs (AMD EPYC), summing to 1.9 min.", "Our DFT code, r²SCAN relaxation (18 atoms, 80 k-points, 6 steps): 47 s on 16 vCPUs (AMD EPYC).", "Our DFT code, r²SCAN single point with band energies (18 atoms, 80 k-points, bands at 99 k-points): 75 s on 16 vCPUs (AMD EPYC).", "Our DFT code, r²SCAN single point with density of states (18 atoms, 40 k-points, 320-point k-mesh for the density of states): 41 s on 16 vCPUs (AMD EPYC).", "Our DFT code, r²SCAN+SOC single point with density of states (18 atoms, 40 k-points, 320-point k-mesh for the density of states): 2.9 min on 16 vCPUs (AMD EPYC).", "Together these used 2.1 vCPU-hours."]}}